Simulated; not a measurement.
{"formula": "Y2C", "space_group": "R-3m", "property": "relaxed structure and ground state", "method": {"name": "PBEsol", "program": "VASP 6.6.1", "in_general": "The crystal is relaxed with density functional theory in VASP, a plane-wave PAW code, using PBEsol, a GGA functional, with spin. DFT starts from a learned potential's guess (PET-MAD or PET-OMat) where that lies near the starting structure, and from the starting structure too where the guess goes far. A few collinear magnetic orders are tried wherever a moment survives, and the relaxation keeps the starting symmetry unless such an order lowers it. All this is at 0 K, for perfectly ordered crystals, without zero-point energy, spin–orbit coupling, a Hubbard U or long-range dispersion forces. VASP gives the energies, forces and stresses, and our own optimiser moves the atoms and the cell, with the stress corrected for the finite cutoff."}, "caution": "Some of these results are doubtful; see the notes after them.", "values": {"volume_Å3_per_atom": 22.29, "density_g_per_cm3": 4.71, "formation_energy_eV_per_atom": -0.332, "band_gap_eV": 0.0, "magnetic_order": "ferromagnetic", "net_spin_moment_μB_per_formula_unit": 0.37, "largest_atomic_spin_moment_μB": 0.03}, "structure": {"cell": {"a": 3.566, "c": 18.215}, "sites": [["Y", "6c", 0, 0, 0.26], ["C", "3a", 0, 0, 0]], "relaxed_in": "PBEsol", "starting_structure": "a measured one from the Crystallography Open Database", "before_relaxation": {"space_group": "R-3m", "cell": {"a": 3.625, "c": 17.964}, "sites": [["Y", "6c", 0, 0, 0.2579], ["C", "3a", 0, 0, 0]]}}, "measured": ["Measured at an unlisted temperature: a = 3.625 Å and c = 17.964 Å (Maehlen et al., Journal of Alloys and Compounds 351, 151, 2003; COD 1531888). The relaxed volume is 1.9% smaller. In the measured cell, the relaxed fractional coordinates put every atom within 0.04 Å of its measured place."], "notes_on_the_results": {"notes": ["Relaxed Y₂C: space group R-3m, 3 atoms in the primitive cell, 22.29 Å³ per atom, 4.71 g/cm³", "Neighbours: Y has 3 C at 2.45 Å and 9 Y (3 at 3.37 and 6 at 3.57 Å). C has 6 Y at 2.45 Å [CY₆ octahedron, angles 87 to 93°].", "The strongest bonds, judged by their lengths, form layers, and the shortest contact between those is Y–Y at 3.98 Å.", "Formation energy: −0.332 eV per atom, from hcp Y (space group P6_3/mmc) and graphite (space group P6_3/mmc).", "Magnetism: ferromagnetic, with a net moment of 0.37 μB per formula unit (μ₀M = 0.064 T). The moments within atomic spheres, whose radii are about 0.4 of each atom's shortest bond and so grow with it, are Y 0.03 μB. DFT often gives a metal weak moments that the real one lacks, so these may not be real.", "This is the lowest state found from two collinear starts. On the structure relaxed from parallel spins, rougher runs with fewer k-points give the states these energies in meV per Y: parallel, 0; no moments, +4.9. With each relaxed and with the full k-points, the best other state lies 4.1 meV per Y higher. Most of the moment lies outside the spheres of the atoms that count as magnetic, so these energies aren't couplings between those atoms' spins, and aren't counted as such.", "Band gap (PBEsol): none, so it is a metal. The density of states at the Fermi level, averaged over about 0.1 eV, is 0.63 per eV per atom. Its spin polarisation is 1%, in favour of the minority spin."]}, "run_times": {"this_calculation": ["VASP, PBEsol single point, 3 runs (3 atoms, light settings): from 9 s (432 k-points) to 19 s (432 k-points, spin-polarised) on 16 vCPUs, summing to 40 s.", "The learned potential PET-OMat, finite-difference Hessian to precondition DFT's relaxation, 3 runs (3 atoms): 8 to 9 s each on 4 vCPUs (Intel Xeon), summing to 26 s.", "VASP, PBEsol relaxation, 3 runs (3 atoms): from 82 s (338 k-points, spin-polarised, 5 steps) to 3.0 min (1,728 k-points, spin-polarised, 4 steps) on 16 vCPUs, summing to 6.0 min.", "VASP, PBEsol single point with band energies (3 atoms, 1,728 k-points, bands at 180 k-points, spin-polarised): 70 s on 16 vCPUs (Intel Xeon).", "Together these used 2.1 vCPU-hours."]}}